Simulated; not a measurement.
{"material": "amorphous Dy₀.₆Al₀.₄O₁.₅ on monolayer WS₂", "family": "amorphous insulators on monolayer channels", "design": {"channel": "WS2", "host": "Dy", "guest": "Al", "share": 0.4, "nitrogen": 0}, "what": "one periodic stack of amorphous Dy₀.₆Al₀.₄O₁.₅ and monolayer WS₂, with two interfaces", "formula": "Al19Dy29W12H8O76S24", "method": "A stack is periodic, with one perfect trigonal prismatic sheet of 12 formula units between the two faces of a film of the insulator. The film was melted and quenched alone by the learned potential PET-MAD, with every mass set to 25 u, and four hydrogens on each face, which extra anions balance (two H₂O in an oxide). Restraints kept it within 21 Å, the anions apart, and each hydrogen on an anion near its face. That potential, with D3's dispersion, laid the sheet on the film and set the stack's height. Then r²SCAN+rVV10 relaxed its atoms for up to about eight steps at Γ, and r²SCAN at one other k-point lined up the sheet and the film's middle by the potentials at their atoms. The insulator's edges are medians over 6 cells of the glass alone, which PET-MAD quenched and r²SCAN relaxed. They are from PBE0 with 1/ε∞ of exact exchange, in one snapshot of PET-MAD's zero-point and 300 K vibrations. The sheet is cut from the 2H crystal, as r²SCAN+rVV10 relaxes that. Its edges are the free sheet's in HSE06, each moved as spin–orbit coupling moves r²SCAN's. The code is our DFT code, but for the crystal, the spin–orbit shifts and the glass's ε∞, which are VASP's.", "check_against_measurements": {"summary": "This method failed its check, against 20 barriers for holes by photoemission on MoS₂ and WS₂ of one or more layers. A change of insulator was 1.31 eV off (root mean square), where 0.5 was allowed and predicting no change gives 1.28. The values were 1.0 eV off, and the worst, one each of TiO₂ and ZnO, 2.5 eV. Three changes of channel on silica were 0.95 eV off, against 0.57. Six conduction edges by internal photoemission were from 0.4 eV too low to 1.4 eV too high. These figures are from before hydrogen was tethered to the anions in the melt. The channel's gap, which the barrier for electrons subtracts, is unchecked, as are the density, the permittivity and the bonds.", "properties": {}}, "known_limit": "Where our DFT code holds a lanthanide's 4f shell in the core, it uses pslibrary's PAW files with an added f projector. That projector was set by agreement with VASP, so a repeat in VASP isn't wholly independent.", "caveats": ["The barriers rest on the dipoles of the film's faces, which the potential and the assumed amount of hydrogen set, and the standard errors leave that out. The potential feels no long-range field, and nothing keeps a film unpolarised. So a stack's barriers are for the film's middle, between faces whose own can differ by 2 eV. An insulator that is grown on a sheet may meet it quite differently, and its screening of the sheet's gap isn't included.", "A stack has a gap if r²SCAN gives it over 0.3 eV at its one k-point. The others are averaged in, and the mean is unsound if they are the majority.", "The learned potential treated Dy as Y. DFT has Dy with its 4f shell in the core, so the edges leave out any 4f levels.", "By our own rule, a cell is partly crystallised if its cations' strongest Bragg peak is over half a perfect crystal's. Glassy ones have 0.15 to 0.4 of it, and some lie between.", "The hybrid's gaps of these glasses can miss those of real films by about 2 eV either way. Silica's is 9.9 eV against a measured 8.9 (Afanas'ev and Stesmans, 2000).", "The quick quench leaves defects in some films, such as molecules of water, or silicon with under four anions."], "this_stack": {"electron_barrier_ev": 3.061, "hole_barrier_ev": 1.109, "r2scan_gap_at_one_k_point_ev": 1.76}, "mean_of_all_stacks": {"electron_barrier_ev": 2.93, "hole_barrier_ev": 1.237, "percent_with_a_gap": 100.0}, "partly_crystallised": false, "strongest_bragg_peak_of_the_cations": 0.278, "closest_pair_across_without_hydrogen": {"atoms": "S–O", "angstrom": 2.87}, "hydrogens_on_no_anion": 0, "oxygens_with_two_or_more_hydrogens": 0, "quench_ps": 14.4, "structure_from_learned_potential": {"lattice_angstrom": [[10.97, 0.0, 0.0], [-5.485, 9.5, 0.0], [0.0, 0.0, 25.369]], "sites_fractional": [["W", 0.1485, 0.662, 0.0606], ["S", 0.8156, 0.3261, 0.9997], ["S", 0.8157, 0.3268, 0.1232], ["W", 0.3149, 0.9924, 0.0613], ["S", 0.9817, 0.6604, 0.9994], ["S", 0.9822, 0.6603, 0.123], ["W", 0.1474, 0.1583, 0.0616], ["S", 0.8151, 0.8267, 1.0], ["S", 0.8155, 0.8262, 0.1236], ["W", 0.316, 0.4939, 0.0616], ["S", 0.9816, 0.1589, 0.0004], ["S", 0.9822, 0.1607, 0.1236], ["W", 0.4821, 0.826, 0.0617], ["S", 0.149, 0.4925, 0.9998], ["S", 0.1476, 0.4962, 0.1209], ["W", 0.4837, 0.3275, 0.0619], ["S", 0.149, 0.9935, 0.9997], ["S", 0.1487, 0.9928, 0.1234], ["W", 0.6489, 0.6598, 0.062], ["S", 0.3164, 0.3259, 0.0012], ["S", 0.3142, 0.3251, 0.1225], ["W", 0.8149, 0.9924, 0.062], ["S", 0.482, 0.6591, 0.0002], ["S", 0.4813, 0.6592, 0.1237], ["W", 0.6504, 0.1594, 0.0615], ["S", 0.3165, 0.8273, 0.9995], ["S", 0.3149, 0.8268, 0.1232], ["W", 0.816, 0.4935, 0.0613], ["S", 0.4828, 0.1603, 0.0003], ["S", 0.4841, 0.16, 0.1217], ["W", 0.9817, 0.8264, 0.0614], ["S", 0.6486, 0.4932, 0.0001], ["S", 0.6502, 0.4934, 0.1233], ["W", 0.9811, 0.3258, 0.0612], ["S", 0.6492, 0.9928, 1.0], ["S", 0.6483, 0.9929, 0.1235], ["Dy", 0.1163, 0.1977, 0.6325], ["Dy", 0.7485, 0.5429, 0.6537], ["O", 0.9143, 0.1113, 0.5885], ["Al", 0.3532, 0.8092, 0.4895], ["Dy", 0.635, 0.6848, 0.7444], ["O", 0.5057, 0.2278, 0.3432], ["Dy", 0.314, 0.0807, 0.5081], ["Dy", 0.6192, 0.9508, 0.5564], ["O", 0.3535, 0.617, 0.6891], ["Al", 0.5891, 0.4028, 0.3679], ["O", 0.3198, 0.0148, 0.6421], ["Al", 0.4108, 0.1963, 0.6377], ["Dy", 0.6241, 0.6741, 0.4941], ["Al", 0.2051, 0.8408, 0.4012], ["O", 0.3788, 0.461, 0.75], ["Al", 0.7001, 0.306, 0.7186], ["O", 0.1129, 0.4598, 0.3304], ["O", 0.4649, 0.7283, 0.7884], ["O", 0.8719, 0.438, 0.6973], ["O", 0.0925, 0.0265, 0.2811], ["O", 0.3941, 0.9412, 0.5389], ["O", 0.923, 0.1665, 0.2883], ["O", 0.1655, 0.1337, 0.5519], ["Al", 0.637, 0.2681, 0.5939], ["Al", 0.919, 0.9566, 0.3104], ["O", 0.1521, 0.3067, 0.901], ["O", 0.0742, 0.6825, 0.2677], ["O", 0.1321, 0.8631, 0.5506], ["O", 0.9908, 0.1775, 0.8126], ["O", 0.5055, 0.4774, 0.4032], ["O", 0.0975, 0.3404, 0.5037], ["Al", 0.9904, 0.8232, 0.6812], ["O", 0.2469, 0.2299, 0.4505], ["O", 0.0502, 0.4945, 0.5874], ["O", 0.8331, 0.3779, 0.295], ["Dy", 0.9627, 0.6212, 0.5407], ["O", 0.3428, 0.8941, 0.8422], ["O", 0.42, 0.4833, 0.5099], ["Dy", 0.7946, 0.0404, 0.4195], ["Al", 0.3226, 0.5869, 0.7593], ["O", 0.4719, 0.3818, 0.2284], ["O", 0.8951, 0.2757, 0.3929], ["O", 0.6382, 0.1285, 0.2378], ["O", 0.9865, 0.972, 0.6548], ["Al", 0.4269, 0.783, 0.6604], ["Dy", 0.9386, 0.9085, 0.5651], ["O", 0.1566, 0.9492, 0.4355], ["Al", 0.2498, 0.862, 0.5976], ["O", 0.9749, 0.0396, 0.3734], ["Dy", 0.586, 0.9605, 0.2849], ["O", 0.1128, 0.9015, 0.739], ["O", 0.7183, 0.1628, 0.7383], ["O", 0.4676, 0.2232, 0.5715], ["O", 0.368, 0.8812, 0.4263], ["O", 0.3081, 0.7355, 0.6073], ["O", 0.9026, 0.7172, 0.611], ["Dy", 0.2701, 0.5428, 0.5498], ["O", 0.405, 0.616, 0.3134], ["O", 0.8315, 0.7078, 0.7133], ["O", 0.13, 0.7744, 0.6613], ["O", 0.2691, 0.4832, 0.415], ["O", 0.0623, 0.6755, 0.3919], ["O", 0.2604, 0.4267, 0.6207], ["O", 0.67, 0.0022, 0.8545], ["O", 0.5887, 0.2802, 0.6618], ["O", 0.9992, 0.2523, 0.6898], ["Dy", 0.2033, 0.1216, 0.372], ["Dy", 0.8292, 0.9501, 0.8275], ["O", 0.657, 0.5101, 0.3099], ["O", 0.1861, 0.4078, 0.2252], ["O", 0.7024, 0.8011, 0.4173], ["Al", 0.2708, 0.9298, 0.7064], ["O", 0.4706, 0.7544, 0.5069], ["Dy", 0.2287, 0.6142, 0.2617], ["Dy", 0.5251, 0.9532, 0.7812], ["Dy", 0.2122, 0.9052, 0.2657], ["O", 0.3684, 0.8374, 0.2592], ["Dy", 0.1035, 0.5553, 0.6686], ["Al", 0.277, 0.466, 0.3471], ["O", 0.0327, 0.9904, 0.8618], ["O", 0.7319, 0.9189, 0.749], ["O", 0.9003, 0.4309, 0.4867], ["O", 0.7362, 0.8825, 0.2938], ["Dy", 0.898, 0.5893, 0.3267], ["Dy", 0.6295, 0.6848, 0.3405], ["O", 0.7363, 0.1177, 0.4896], ["O", 0.3798, 0.0652, 0.7564], ["Dy", 0.9264, 0.8342, 0.4267], ["Dy", 0.6108, 0.294, 0.2625], ["Dy", 0.4165, 0.2837, 0.7623], ["Dy", 0.1969, 0.9686, 0.8175], ["Dy", 0.0738, 0.4882, 0.4322], ["O", 0.562, 0.5538, 0.6678], ["Dy", 0.9577, 0.3136, 0.7625], ["O", 0.7534, 0.463, 0.3973], ["Al", 0.362, 0.4147, 0.4482], ["O", 0.7174, 0.8254, 0.5523], ["O", 0.9524, 0.0242, 0.4775], ["Dy", 0.9001, 0.2884, 0.5529], ["Dy", 0.795, 0.048, 0.6735], ["Dy", 0.7209, 0.2841, 0.4427], ["O", 0.3849, 0.8612, 0.7112], ["O", 0.2771, 0.194, 0.8284], ["O", 0.7661, 0.4329, 0.5765], ["O", 0.8485, 0.7079, 0.4954], ["O", 0.142, 0.5218, 0.7582], ["O", 0.4835, 0.1643, 0.4433], ["O", 0.2677, 0.3104, 0.3252], ["O", 0.8851, 0.7839, 0.3374], ["Al", 0.9338, 0.3131, 0.3242], ["Dy", 0.2432, 0.2453, 0.2432], ["Al", 0.3803, 0.4656, 0.6742], ["O", 0.1861, 0.6557, 0.4938], ["O", 0.7006, 0.1548, 0.6005], ["O", 0.598, 0.8812, 0.6412], ["Al", 0.1212, 0.1798, 0.854], ["O", 0.3548, 0.1158, 0.231], ["Al", 0.4639, 0.0619, 0.3856], ["O", 0.6108, 0.0445, 0.368], ["O", 0.6369, 0.3852, 0.7613], ["O", 0.3312, 0.2689, 0.6757], ["O", 0.7364, 0.716, 0.8238], ["Al", 0.1019, 0.1833, 0.497], ["O", 0.2888, 0.9681, 0.3484], ["H", 0.5137, 0.4797, 0.2375], ["H", 0.1418, 0.3965, 0.1912], ["H", 0.3993, 0.1166, 0.1978], ["H", 0.8748, 0.1598, 0.2555], ["H", 0.3319, 0.8174, 0.8638], ["H", 0.244, 0.3537, 0.9163], ["H", 0.6425, 0.0115, 0.8896], ["H", 0.7849, 0.6637, 0.8256]]}, "structure_after_r2scan": {"lattice_angstrom": [[10.97, 0.0, 0.0], [-5.485, 9.5, 0.0], [0.0, 0.0, 25.369]], "sites_fractional": [["W", 0.1386, 0.6447, 0.0494], ["S", 0.805, 0.3095, 0.9876], ["S", 0.8065, 0.3107, 0.1117], ["W", 0.3058, 0.9771, 0.0502], ["S", 0.972, 0.6436, 0.9872], ["S", 0.972, 0.6441, 0.1113], ["W", 0.139, 0.1431, 0.0494], ["S", 0.8047, 0.81, 0.9876], ["S", 0.8061, 0.8102, 0.1117], ["W", 0.3057, 0.4764, 0.0499], ["S", 0.9719, 0.1425, 0.9876], ["S", 0.9727, 0.1439, 0.1116], ["W", 0.472, 0.8097, 0.0503], ["S", 0.1394, 0.4778, 0.9878], ["S", 0.1373, 0.4774, 0.11], ["W", 0.4732, 0.3103, 0.051], ["S", 0.1402, 0.9771, 0.9876], ["S", 0.1372, 0.9756, 0.1113], ["W", 0.639, 0.6434, 0.05], ["S", 0.3081, 0.3099, 0.9888], ["S", 0.3042, 0.3089, 0.1122], ["W", 0.8056, 0.9765, 0.05], ["S", 0.4721, 0.6432, 0.9881], ["S", 0.4719, 0.6429, 0.1121], ["W", 0.6397, 0.1434, 0.0502], ["S", 0.3064, 0.8112, 0.9881], ["S", 0.3049, 0.8098, 0.1121], ["W", 0.8059, 0.4769, 0.0495], ["S", 0.4728, 0.1441, 0.9885], ["S", 0.4741, 0.1432, 0.1119], ["W", 0.9719, 0.8102, 0.0491], ["S", 0.6381, 0.4762, 0.9882], ["S", 0.6409, 0.4779, 0.1121], ["W", 0.9717, 0.3095, 0.0491], ["S", 0.6383, 0.9762, 0.9885], ["S", 0.6391, 0.9763, 0.1122], ["Dy", 0.1187, 0.2037, 0.6361], ["Dy", 0.7539, 0.5479, 0.6585], ["O", 0.9162, 0.1155, 0.5921], ["Al", 0.3546, 0.8138, 0.4942], ["Dy", 0.636, 0.6895, 0.7476], ["O", 0.5102, 0.2295, 0.3452], ["Dy", 0.3154, 0.0847, 0.5125], ["Dy", 0.6219, 0.9578, 0.56], ["O", 0.3596, 0.6223, 0.6932], ["Al", 0.5891, 0.4047, 0.3705], ["O", 0.3219, 0.0194, 0.6459], ["Al", 0.4124, 0.2008, 0.6417], ["Dy", 0.6256, 0.6792, 0.4987], ["Al", 0.2075, 0.8442, 0.4052], ["O", 0.3847, 0.4672, 0.7543], ["Al", 0.7047, 0.3108, 0.7225], ["O", 0.1188, 0.4622, 0.3338], ["O", 0.4689, 0.7346, 0.7926], ["O", 0.8756, 0.4431, 0.7006], ["O", 0.0945, 0.0305, 0.2878], ["O", 0.3968, 0.9462, 0.5433], ["O", 0.9366, 0.1771, 0.2896], ["O", 0.167, 0.1383, 0.5557], ["Al", 0.6397, 0.2732, 0.5989], ["Al", 0.9208, 0.9601, 0.316], ["O", 0.1577, 0.3187, 0.8978], ["O", 0.0725, 0.6847, 0.2703], ["O", 0.1347, 0.8688, 0.5543], ["O", 0.9986, 0.1786, 0.8097], ["O", 0.5044, 0.4792, 0.4051], ["O", 0.0984, 0.3454, 0.5075], ["Al", 0.9929, 0.8285, 0.6854], ["O", 0.2472, 0.2332, 0.4542], ["O", 0.0544, 0.5001, 0.5906], ["O", 0.8426, 0.383, 0.2981], ["Dy", 0.9649, 0.6266, 0.5452], ["O", 0.3572, 0.908, 0.8468], ["O", 0.4222, 0.4864, 0.5136], ["Dy", 0.7956, 0.0432, 0.4243], ["Al", 0.3271, 0.5927, 0.7634], ["O", 0.4694, 0.3556, 0.2302], ["O", 0.8968, 0.279, 0.3964], ["O", 0.6295, 0.1194, 0.2434], ["O", 0.9891, 0.9776, 0.6589], ["Al", 0.4289, 0.787, 0.6639], ["Dy", 0.9411, 0.9145, 0.5697], ["O", 0.1587, 0.9532, 0.4387], ["Al", 0.251, 0.8662, 0.6018], ["O", 0.9762, 0.0452, 0.3782], ["Dy", 0.5768, 0.9515, 0.292], ["O", 0.1161, 0.9072, 0.7432], ["O", 0.7235, 0.1669, 0.7401], ["O", 0.4706, 0.2279, 0.5757], ["O", 0.3708, 0.8877, 0.4311], ["O", 0.3086, 0.7385, 0.6111], ["O", 0.904, 0.7224, 0.6148], ["Dy", 0.2716, 0.5468, 0.5537], ["O", 0.4093, 0.6256, 0.3181], ["O", 0.8343, 0.7128, 0.7176], ["O", 0.1309, 0.7784, 0.665], ["O", 0.2715, 0.4868, 0.4193], ["O", 0.0673, 0.6778, 0.3944], ["O", 0.2635, 0.4335, 0.6249], ["O", 0.6827, 0.0152, 0.8546], ["O", 0.5901, 0.285, 0.6665], ["O", 0.0035, 0.2649, 0.6911], ["Dy", 0.2043, 0.1246, 0.376], ["Dy", 0.8352, 0.956, 0.8275], ["O", 0.6581, 0.5125, 0.3121], ["O", 0.205, 0.4233, 0.2217], ["O", 0.7033, 0.8043, 0.4219], ["Al", 0.2727, 0.9335, 0.71], ["O", 0.4712, 0.7579, 0.5112], ["Dy", 0.2264, 0.6138, 0.2663], ["Dy", 0.5305, 0.9593, 0.783], ["Dy", 0.2119, 0.907, 0.2702], ["O", 0.364, 0.8356, 0.2614], ["Dy", 0.108, 0.5582, 0.6718], ["Al", 0.2846, 0.4726, 0.3517], ["O", 0.0387, 0.998, 0.8645], ["O", 0.7325, 0.922, 0.7505], ["O", 0.901, 0.4358, 0.4904], ["O", 0.7388, 0.8894, 0.2992], ["Dy", 0.9007, 0.5946, 0.331], ["Dy", 0.6333, 0.6883, 0.3453], ["O", 0.7395, 0.1233, 0.4938], ["O", 0.3844, 0.0697, 0.7591], ["Dy", 0.9282, 0.8406, 0.4323], ["Dy", 0.626, 0.2969, 0.2685], ["Dy", 0.4236, 0.2892, 0.7646], ["Dy", 0.2051, 0.9741, 0.821], ["Dy", 0.0764, 0.4927, 0.4371], ["O", 0.5654, 0.5563, 0.6711], ["Dy", 0.9612, 0.3204, 0.7649], ["O", 0.7541, 0.4658, 0.3992], ["Al", 0.3646, 0.4176, 0.4521], ["O", 0.7202, 0.8329, 0.5559], ["O", 0.9539, 0.0285, 0.4816], ["Dy", 0.9016, 0.2951, 0.5573], ["Dy", 0.7971, 0.0555, 0.6762], ["Dy", 0.7238, 0.2885, 0.446], ["O", 0.384, 0.8619, 0.7149], ["O", 0.2845, 0.1996, 0.8308], ["O", 0.7716, 0.4359, 0.5811], ["O", 0.8489, 0.7114, 0.5], ["O", 0.1464, 0.5268, 0.762], ["O", 0.4847, 0.1721, 0.4463], ["O", 0.2738, 0.3167, 0.3283], ["O", 0.8854, 0.7873, 0.3428], ["Al", 0.9408, 0.3164, 0.3284], ["Dy", 0.2372, 0.2456, 0.2477], ["Al", 0.3837, 0.47, 0.678], ["O", 0.1869, 0.661, 0.4975], ["O", 0.7039, 0.1603, 0.6055], ["O", 0.5992, 0.8881, 0.6444], ["Al", 0.1264, 0.1846, 0.853], ["O", 0.3006, 0.09, 0.2171], ["Al", 0.4656, 0.0661, 0.3901], ["O", 0.6117, 0.047, 0.3725], ["O", 0.6438, 0.3873, 0.767], ["O", 0.3325, 0.2736, 0.6793], ["O", 0.7382, 0.722, 0.8271], ["Al", 0.1034, 0.1884, 0.5008], ["O", 0.2926, 0.9719, 0.3521], ["H", 0.5147, 0.4525, 0.2415], ["H", 0.1665, 0.4177, 0.187], ["H", 0.3847, 0.1267, 0.1963], ["H", 0.8733, 0.1606, 0.2603], ["H", 0.3494, 0.8326, 0.8685], ["H", 0.2547, 0.3918, 0.8989], ["H", 0.6502, 0.0263, 0.8884], ["H", 0.7849, 0.668, 0.8307]]}, "definitions": "The barrier for holes is the channel's valence edge less the insulator's, and that for electrons is the insulator's conduction edge less the channel's. By our own rule, the glass's valence edge passes over one filled level for every 20 anions, which in oxides usually puts it 0.2 to 0.7 eV under the highest, and with nitrogen can put it further. Its conduction edge passes over up to as many empty levels that are spread over fewer than ten atoms.", "run_times": ["r²SCAN and HSE06 on the channel in our DFT code, 2 runs (3 to 12 atoms): 22 to 28 s each on 16 vCPUs (AMD EPYC, Intel Xeon).", "melt, quench and vibrations of the glass with PET-MAD, 6 runs (105 atoms): 849 to 992 s each on 4 vCPUs (Intel Xeon).", "r²SCAN relaxation of the glass in our DFT code, 6 runs (105 atoms): 105 to 225 s each on 16 vCPUs (AMD EPYC).", "levels of the glass in our DFT code, once with HSE06 and twice with dielectric-dependent PBE0, 6 runs (105 atoms): 198 to 584 s each on 16 vCPUs (AMD EPYC, Intel Xeon).", "melt and quench of the film with PET-MAD, 16 runs (132 atoms): 910 to 2,129 s each on 4 vCPUs (AMD EPYC, Intel Xeon).", "relaxation of the sheet on the film with PET-MAD and D3, 16 runs (168 atoms): 279 to 630 s each on 4 vCPUs (AMD EPYC, Intel Xeon).", "r²SCAN+rVV10 relaxation of the stack in our DFT code, 16 runs (168 atoms): 64 to 217 s each on 16 vCPUs (AMD EPYC, Intel Xeon)."]}